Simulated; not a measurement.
{"formula": "IrTe2", "space_group": "C2/m", "property": "plasma frequency and Fermi velocity", "method": {"name": "r²SCAN", "program": "The DFT code and BoltzTraP2 26.3.1", "known_error": "In our tests on 28 metals, its plasma frequencies missed the measured ones by 13% in the median and were mostly too high, most of all in the magnets Fe and FeSn, at 1.7 and 2.6 times the measured."}, "notes": ["BoltzTraP2 interpolated the bands from 728 irreducible k-points. The sums over the Fermi surface are at 300 K, without spin–orbit coupling. The plasma frequency is Drude's, unscreened. All electrons are taken to have one mean free path λ, which isn't calculated. Correlations that make electrons heavier are left out."], "values": {"plasma_frequency_eV": 2.09, "rms_fermi_velocity_1e5_m_per_s": 4.84, "resistivity_times_mean_free_path_1e-16_ohm_m2": 57.4, "lowest_plasma_frequency_eV": 1.27, "highest_plasma_frequency_eV": 2.46, "resistivity_times_mean_free_path_along_best_axis_1e-16_ohm_m2": 44.3, "resistivity_times_mean_free_path_along_worst_axis_1e-16_ohm_m2": 131}, "measured": ["Measured on IrTe2 (P-3m1): plasma energy 4.84 eV (roughly, in the basal plane, at 300 K, by optical reflectance, on a single crystal).", "Measured on IrTe2 (P-3m1): plasma energy 4.84 eV (single crystal, in the basal plane, 300 K, reflectance)."], "structure": {"cell": {"a": 20.057, "b": 4.028, "c": 5.405, "beta": 90.35}, "sites": [["Ir", "2a", 0, 0, 0], ["Ir", "4i", 0.3406, 0, 0.5025], ["Te", "4i", 0.1209, 0, 0.2132], ["Te", "4i", 0.2193, 0, 0.7376], ["Te", "4i", 0.4558, 0, 0.2785]], "relaxed_in": "r²SCAN", "starting_structure": "a calculated one from the Materials Project"}, "ground_state": {"method": "r²SCAN", "program": "dft", "energy_above_hull_meV_per_atom": 0, "magnetic_order": "none"}, "notes_on_the_results": {"notes": ["The plasma frequency is 2.46 eV at 40° from c, 2.32 along b and 1.27 at 40° from the normal to the bc plane, with a root mean square of 2.09.", "The resistivity times λ is 44.3 × 10⁻¹⁶ Ω m² along b, 45.4 at 40° from c and 131 at 40° from the normal to the bc plane, with a harmonic mean of 57.4."]}, "run_times": {"this_property": ["r²SCAN single point with band energies, 5 runs (9 atoms, 200 k-points): from 13 s (bands at 112 k-points) to 25 s (bands at 728 k-points) on 16 vCPUs (AMD EPYC), summing to 96 s.", "BoltzTraP2, band interpolation and Boltzmann transport, 3 runs (9 atoms, 2 bands): from 2 s (112 irreducible k-points) to 3 s (728 irreducible k-points) on 4 vCPUs (AMD EPYC), summing to 7 s.", "Together these used 26 vCPU-minutes."]}}